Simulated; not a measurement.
{"formula": "Mn3Pd3Au2", "space_group": "Pmmm", "property": "Mössbauer parameters", "of": {"nucleus": "197Au"}, "method": {"name": "r²SCAN", "program": "dft", "known_error": "Those of linear gold(I) were 11 to 38% too small, and those of square-planar gold(III) up to 1.9 mm/s off, most of all where the measured one is near zero. These runs use the DFT code's usual PAW data, as the ground state did."}, "notes": ["The hyperfine field rests on the calculated magnetic order, leaves out its orbital and dipolar parts, which can be as large, and isn't given as a value. It has hardly been tested at this nucleus, and may be several times off.", "Spin–orbit coupling is left out, which can move the gradients at and beside Au. In our tests it moved some heavy elements' by next to nothing, and Bi's in Bi₂Se₃ by over half.", "The gradients are those of the magnetic state, whose order, uneven filling of the orbitals or slight distortion can give a site a gradient or an asymmetry that the structure's symmetry forbids.", "The line was fitted to shifts from −1.47 to +2.45 mm/s, so one outside that range may be further off.", "The remaining notes are on the crystal's structure and ground state.", "r²SCAN can give a metal moments that are too large, or that the real one lacks, and can choose the wrong order.", "r²SCAN's large moments on Mn made several metals' volumes over 5% too large in our tests."], "structure": {"cell": {"a": 3.892, "b": 4.065, "c": 7.831}, "sites": [["Mn", "1a", 0, 0, 0], ["Mn", "2r", 0, 0.5, 0.2617], ["Pd", "1c", 0, 0, 0.5], ["Pd", "1f", 0.5, 0.5, 0], ["Pd", "1h", 0.5, 0.5, 0.5], ["Au", "2s", 0.5, 0, 0.2465]], "relaxed_in": "r²SCAN", "starting_structure": "a calculated one from the Alexandria database"}, "values": {"sites": {"Au": {"isomer_shift_mm_per_s": null, "quadrupole_splitting_mm_per_s": 0.97, "Vzz_1e21_V_per_m2": 8.52, "asymmetry": 0.69, "Vzz_axis": "along a", "contact_hyperfine_field_T": null}}}, "ground_state": {"method": "r²SCAN", "program": "dft", "energy_above_hull_meV_per_atom": 21, "magnetic_order": "ferrimagnetic"}, "notes_on_the_results": {"notes": ["The parameters are for atoms at rest. Velocities are for the γ ray of 77.3 keV. The splitting has the sign of eQVzz, for the ground level's tabulated quadrupole moment Q of +547 mb (Stone, IAEA, INDC(NDS)-0833, 2021).", "At Au the isomer shift comes out as +2.93 mm/s.", "At Au the calculation gives a contact hyperfine field of +13.3 T, counted as positive along the crystal's net spin moment.", "By Löwdin's projections in the DFT code, Au's d orbitals hold 9.68 electrons, and dxy + dx²−y² − (dxz + dyz)/2 − dz² is +0.01, with z along the axis of Vzz. These counts move charge from anions to cations, so they compare only between sites with like neighbours, and to about 0.03 electron. A positive imbalance makes Vzz more positive, but uneven p orbitals, which aren't counted, often outweigh it.", "The isomer shift is against a source in Pt, from the density at the nucleus by a straight line that is fitted to the measured shifts of 12 sites. It misses those by nearly a fifth of their range, so the shift isn't given as a value."]}, "run_times": {"this_property": ["r²SCAN single point with electric field gradients (8 atoms, 3,150 k-points, spin-polarised): 76 s on 16 vCPUs (Intel Xeon).", "r²SCAN single point with electric field gradients on a coarser k-mesh as a check (8 atoms, 1,408 k-points, spin-polarised): 67 s on 16 vCPUs (Intel Xeon).", "r²SCAN single point (8 atoms, 720 k-points, spin-polarised): 54 s on 16 vCPUs (Intel Xeon).", "Together these used 53 vCPU-minutes."]}}